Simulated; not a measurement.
{"formula": "Zr3Ni8In", "space_group": "R3m", "property": "magnetic ground state among collinear orders", "method": {"name": "r²SCAN", "program": "dft", "known_error": "On metals of V to Ni other than oxides and halides in our tests, it told rightly whether a magnet has a net moment or is an antiferromagnet in 82 of 96, made strong magnets' net moments 14% too large on average, and gave moments to 13 of 22 that have no magnetic order. Its competing phases and elements may have used any of our builds. Put on one zero, their energies agreed within 0.13 meV per atom in nine of ten, but about one magnetic run in fifty ended in another state."}, "notes": ["The moments are spins alone, and a site's is that within a sphere whose radius is about 0.4 of its atom's shortest bond.", "A label such as Ni1 counts that element's sites, in the structure's order.", "The polarisation is averaged over about 0.1 eV.", "Moments that are too large can reverse the polarisation's sign, as they do in iron.", "In our tests r²SCAN made most magnetic metals' net moments too large, a few by over half. A weak moment can be several times too large, and even a large one may not be real."], "caution": "Some of these results are doubtful; see the notes after them.", "values": {"magnetic_order": "ferromagnetic", "kind_of_order_is_decided_in_this_method": false, "net_moment_μB_per_formula_unit": 0.55, "magnetisation_T": 0.039, "site_moments_μB": {"Ni1": 0.09, "Ni2": 0.11, "Ni3": 0.06, "Ni4": 0.13}, "spin_polarisation_at_fermi_level_percent": 4, "list_of_orders": [{"order": "parallel spins", "energy_meV_per_magnetic_atom": 0}, {"order": "no moments", "energy_meV_per_magnetic_atom": 1.7}]}, "structure": {"cell": {"a": 4.869, "c": 23.914}, "sites": [["Zr", "3a", 0, 0, 0], ["Zr", "3a", 0, 0, 0.1261], ["Zr", "3a", 0, 0, 0.5087], ["Ni", "3a", 0, 0, 0.3161], ["Ni", "3a", 0, 0, 0.8166], ["Ni", "9b", 0.1653, 0.8347, 0.4016], ["Ni", "9b", 0.1683, 0.8317, 0.8986], ["In", "3a", 0, 0, 0.6326]], "relaxed_in": "r²SCAN", "starting_structure": "a calculated one from the Alexandria database"}, "ground_state": {"method": "r²SCAN", "program": "dft", "energy_above_hull_meV_per_atom": 32}, "notes_on_the_results": {"notes": ["By their coarse meshes of k-points, the list's energies can be several meV off.", "The magnetic order is undecided, since the lowest states are too close to rank with confidence. One of them has no moments, and the values are for another. DFT often gives a metal weak moments that the real one lacks, so this one's may not be real.", "This is the lowest state found from eight collinear starts. The list's distances and energies, per magnetic atom, are from rougher runs with fewer k-points, on the structure relaxed from parallel spins. With the full k-points, and relaxed only where that promised a gain, the best other state lies 1.7 meV per magnetic atom higher. The atoms that count as magnetic here are 5/8 of the Ni."]}}